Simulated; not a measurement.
{"formula": "ReSbO2F8", "space_group": "P2_1/c", "property": "effective masses", "method": {"name": "r²SCAN+rVV10 without spin–orbit coupling or phonons, as the bare bands' conductivity masses, averaged over each edge's carriers at 300 K", "program": "The DFT code and BoltzTraP2 26.3.1"}, "notes": ["A carrier's mass is the harmonic mean over directions.", "The distance to the next band is the least at one k-point, among the states within 0.1 eV of the edge.", "A density-of-states mass gives the effective density of states at 300 K, and can lie under the conductivity mass where a band isn't parabolic.", "Spin–orbit coupling on its heavy atoms can change the masses markedly.", "Values are capped at 50 mₑ. A heavier mass is only rough, and the interpolation's noise can make it far too light.", "Coordinates of k are in the reciprocal axes of the conventional cell.", "The remaining notes are on the crystal's structure and ground state.", "The gap of a halide in r²SCAN+rVV10 is typically 25 to 35% too narrow, by our tests.", "With spin–orbit coupling a gap in r²SCAN+rVV10 is usually too narrow, so it needn't be nearer the real one than the gap without."], "caution": "Some of these results are doubtful; see the notes after them.", "structure": {"cell": {"a": 5.381, "b": 9.828, "c": 12.242, "beta": 98.64}, "sites": [["Re", "4e", 0.3441, 0.2387, 0.2227], ["Sb", "2a", 0, 0, 0], ["Sb", "2c", 0, 0, 0.5], ["O", "4e", 0.4121, 0.1731, 0.8395], ["O", "4e", 0.4979, 0.0926, 0.2503], ["F", "4e", 0.0237, 0.1852, 0.2352], ["F", "4e", 0.0803, 0.5804, 0.6396], ["F", "4e", 0.1101, 0.0949, 0.6413], ["F", "4e", 0.1912, 0.6516, 0.0509], ["F", "4e", 0.2013, 0.1603, 0.0552], ["F", "4e", 0.2711, 0.0729, 0.4407], ["F", "4e", 0.2829, 0.5786, 0.4551], ["F", "4e", 0.4472, 0.6784, 0.861]], "relaxed_in": "r²SCAN+rVV10", "starting_structure": "a measured one from the Crystallography Open Database"}, "values": {"electron_mass_mₑ": 45, "electron_masses_by_direction_mₑ": {"at 4° from a": 25, "along b": "over 50", "at 4° from the normal to the ab plane": "over 50"}, "electron_density_of_states_mass_mₑ": 24, "effective_density_of_conduction_states_at_300_K_per_cm3": 3e+21, "conduction_bottom_at": "zone-boundary point k = (0.5, 0, −0.5)", "distance_to_the_next_conduction_band_eV": 0.0, "hole_mass_mₑ": 12, "hole_masses_by_direction_mₑ": {"along b": 5.6, "at 4° from a": 19, "at 4° from the normal to the ab plane": "over 50"}, "hole_density_of_states_mass_mₑ": 13, "effective_density_of_valence_states_at_300_K_per_cm3": 1.2e+21, "valence_top_at": "near k = (0.04, 0.04, −0.4)", "distance_to_the_next_valence_band_eV": 0.0}, "ground_state": {"method": "r²SCAN+rVV10", "program": "dft", "energy_above_hull_meV_per_atom": 0, "magnetic_order": "none"}, "notes_on_the_results": {"notes": ["Electrons, whose edge lies at the zone-boundary point k = (0.5, 0, −0.5): 25.3 mₑ at 4° from a, 59 along b and 100 at 4° from the normal to the ab plane, with a harmonic mean of 45.1. Their density-of-states mass, with all bands and valleys, is 24.3 mₑ. Two bands meet at the edge, to within 5 meV.", "Holes, whose edge lies at a point near k = (0.04, 0.04, −0.4): 5.57 mₑ along b, 19.1 at 4° from a and 100 at 4° from the normal to the ab plane, with a harmonic mean of 12.4. Their density-of-states mass, with all bands and valleys, is 13.1 mₑ. At the edge's own wavevector, the next band lies 0.02 eV lower. Among the states within 0.1 eV of the edge, that vertical distance falls to zero.", "HSE06 puts the valence top at Γ, so the holes' masses may differ from these.", "The remaining notes are on the crystal's structure and ground state.", "Its volume ends 5% smaller than in the measured structure from which it began. The calculation leaves out thermal and zero-point expansion.", "The ground state's band edges weren't searched for again with spin–orbit coupling, so its gap with that may be too wide."], "on_the_method": {"known_error": "We have no test on bands as narrow as its electrons' and holes', whose masses depend strongly on the functional, and whose real carriers often hop as small polarons."}}, "run_times": {"this_property": ["r²SCAN+rVV10 single point with band energies, 6 runs (48 atoms, 16 k-points): from 11 s (bands at 2 k-points) to 2.7 min (bands at 320 k-points) on 16 vCPUs (AMD EPYC), summing to 7.5 min.", "BoltzTraP2, band interpolation and Boltzmann transport (48 atoms, 20 bands, 262 irreducible k-points): 6 s on 4 vCPUs (AMD EPYC).", "Together these used 2.0 vCPU-hours."]}}